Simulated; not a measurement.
{"formula": "C7H6O2", "space_group": "P2_1/c", "property": "Bader charges", "method": {"name": "r²SCAN+rVV10, with Bader's analysis of the density", "program": "our DFT code", "known_error": "In our tests on over 100 crystals, our DFT code's and VASP's mean charges of an element differed by 0.01 e in the median, and by about 0.3 e at most, in perchlorates, where our DFT code's match a calculation with all the electrons."}, "notes": ["Sites are numbered by element in the order of the structure's list, and are given only where an element's atoms differ by 0.05 e or more.", "A Bader charge is not an oxidation state: in a salt it's usually smaller, and in an alloy it also counts how the atoms share the space.", "Our own script averages the atoms' charges, and gives any maximum of the density on a bond between two like atoms of a non-metal or metalloid to those atoms.", "The remaining notes are on the crystal's structure and ground state.", "In a crystal of molecules, the gap in r²SCAN+rVV10 was typically 35 to 45% narrower than by G₀W₀ in our tests."], "values": {"mean_charges_e": {"C": 0.2, "H": 0.17, "O": -1.2}, "charges_of_unlike_sites_e": {"C1": -0.03, "C2": -0.03, "C3": 0.93, "C4": -0.01, "C5": -0.03, "C6": 0.58, "C7": 0.0, "H1": 0.08, "H2": 0.06, "H3": 0.09, "H4": 0.05, "H5": 0.09, "H6": 0.64}, "mean_basin_volumes_Å3": {"C": 9.8, "H": 5.6, "O": 17.2}}, "structure": {"cell": {"a": 6.246, "b": 13.681, "c": 6.619, "beta": 103.24}, "sites": [["C", "4e", 0.0017, 0.2234, 0.1074], ["C", "4e", 0.0504, 0.125, 0.1207], ["C", "4e", 0.118, 0.1044, 0.6341], ["C", "4e", 0.1705, 0.2069, 0.6457], ["C", "4e", 0.2711, 0.0956, 0.1734], ["C", "4e", 0.3927, 0.2377, 0.6974], ["C", "4e", 0.4417, 0.1626, 0.2116], ["H", "4e", 0.0583, 0.5852, 0.9049], ["H", "4e", 0.0799, 0.571, 0.4061], ["H", "4e", 0.1673, 0.7487, 0.4321], ["H", "4e", 0.3106, 0.0184, 0.1851], ["H", "4e", 0.3886, 0.6385, 0.2469], ["H", "4e", 0.481, 0.1071, 0.7128], ["O", "4e", 0.2583, 0.0387, 0.6645], ["O", "4e", 0.4442, 0.672, 0.767]], "relaxed_in": "r²SCAN+rVV10", "starting_structure": "a measured one from the Crystallography Open Database"}, "ground_state": {"method": "r²SCAN+rVV10", "program": "our DFT code", "energy_above_hull_meV_per_atom": 215, "magnetic_order": "none"}, "notes_on_the_results": {"notes": ["The remaining notes are on the crystal's structure and ground state.", "Its volume ends 8% smaller than in the measured structure from which it began. The calculation leaves out thermal and zero-point expansion."]}, "run_times": {"this_property": ["Our DFT code, r²SCAN+rVV10 single point with Bader charges (60 atoms, 72 k-points): 25 s on 16 vCPUs (Intel Xeon)."]}}